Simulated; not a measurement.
{"formula": "AgCuSc2O4", "space_group": "P-6m2", "property": "dielectric response", "method": {"name": "r²SCAN perturbation theory, at 0 K", "program": "dft", "known_error": "In our tests against measurements, in r²SCAN, electronic permittivities over 5, in transition metals' compounds, were typically 16% too high (12 crystals), and static ones under 20 in those compounds were 13% off (10, mostly measured at room temperature)."}, "notes": ["Our six compounds of Cu had electronic permittivities 15 to 38% too high.", "The indices and the reflectance, at normal incidence, hold well below the gap and above the vibrations, and the polarisability is by Clausius and Mossotti's relation. A single permittivity is a mean over directions, and the single index and the reflectance follow from the mean electronic permittivity. The principal indices are listed lowest first, and the birefringence is their spread.", "Tensors have x along a and y in the plane of a and b, and a Born tensor is that of the atom at its site's listed position, with a row for each direction of the field. An element's sites are numbered in the structure's order.", "The listed frequencies are harmonic, at Γ and transverse, with each degenerate set given once. Stability away from Γ wasn't calculated.", "The static permittivity is for a cell that keeps its shape, so it leaves out any part from a piezoelectric strain.", "The remaining notes are on the crystal's structure and ground state.", "r²SCAN binds monovalent Cu in oxides too weakly against divalent Cu and the metal, by about 0.1 eV for each Cu atom in our test against measurement. So it makes Cu₂O unstable against CuO and Cu, though the real one is stable.", "r²SCAN puts Cu's and Ag's filled d levels too high, so such a compound's gap is typically 0.8 to 1.5 eV too narrow, and can close."], "values": {"static_permittivity": 12.3, "electronic_permittivity": 5.46, "ionic_permittivity": 6.89, "refractive_index": 2.34, "principal_refractive_indices": [2.251, 2.379, 2.379], "birefringence": 0.128, "reflectance_below_the_gap": 0.161, "electronic_polarisability_Å3_per_formula_unit": 15.1, "static_permittivity_tensor": [[14.4, 0, 0], [0, 14.4, 0], [0, 0, 8.28]], "electronic_permittivity_tensor": [[5.66, 0, 0], [0, 5.66, 0], [0, 0, 5.07]], "born_charges_e": [{"site": "Ag", "mean": 0.95, "tensor": [[0.54, 0, 0], [0, 0.54, 0], [0, 0, 1.79]]}, {"site": "Cu", "mean": 0.66, "tensor": [[0.32, 0, 0], [0, 0.32, 0], [0, 0, 1.32]]}, {"site": "Sc", "mean": 3.95, "tensor": [[4.3, 0, 0], [0, 4.3, 0], [0, 0, 3.25]]}, {"site": "O1", "mean": -2.43, "tensor": [[-2.41, 0, 0], [0, -2.41, 0], [0, 0, -2.48]]}, {"site": "O2", "mean": -2.32}], "infrared_active_frequencies_cm-1": [73, 128, 201, 334, 349, 405, 570, 723], "permittivity_that_each_adds": [0.01, 0.19, 0.01, 0.22, 5.57, 0.05, 0.81, 0.03], "other_optical_frequencies_cm-1": [45, 254, 334, 390, 649, 707], "highest_polar_longitudinal_frequency_cm-1": 746}, "structure": {"cell": {"a": 3.21, "c": 11.877}, "sites": [["Ag", "1a", 0, 0, 0], ["Cu", "1d", "1/3", "2/3", 0.5], ["Sc", "2i", "2/3", "1/3", 0.2608], ["O", "2g", 0, 0, 0.1748], ["O", "2h", "1/3", "2/3", 0.3467]], "relaxed_in": "r²SCAN", "starting_structure": "a calculated one from the Open Quantum Materials Database"}, "ground_state": {"method": "r²SCAN", "program": "dft", "energy_above_hull_meV_per_atom": 59, "magnetic_order": "none"}, "notes_on_the_results": {"notes": ["Of the 6.89 that the ions add to the mean permittivity, 5.57 comes from the vibration at 349 cm⁻¹ (kinetic energy 67% O and 33% Sc) and 0.81 from that at 570 cm⁻¹ (82% O). The lowest vibration that adds 0.1 or more is at 128 cm⁻¹ (60% Cu and 29% Sc), and adds 0.19. The polar vibrations' mean frequency, weighted by what each adds and taken over inverse squares, is 332 cm⁻¹.", "The lowest optical vibration's kinetic energy is 60% Sc and 40% O, and the highest one's 87% O and 12% Cu."]}, "run_times": {"this_property": ["r²SCAN DFPT Γ-point phonons, permittivity and Born charges with their ground state (8 atoms, 243 k-points, further k-points of its own for the field's response): 20 s on 16 vCPUs (AMD EPYC)."]}}